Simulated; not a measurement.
{"formula": "NiTaO4", "space_group": "P2/c", "property": "phonon spectrum", "method": {"name": "harmonic phonons by finite displacements in r²SCAN+U", "program": "The DFT code for the forces and phonopy 4.13 for the interpolation, with our own scripts for the force constants and sums", "known_error": "In our tests of r²SCAN on magnetic insulators, mostly with a U, the highest optical frequency at Γ, without any longitudinal shift, was typically 1% from the measured one and at worst 35% (17 crystals), and the entropy, which lacks the spins' part, up to 22% too low (4)."}, "notes": ["The force constants are from frozen waves at 8 distinct wavevectors, on a superlattice that is at least 9 Å across.", "The sums over the modes are given whether or not the crystal survives to each temperature, and leave out anharmonicity, thermal expansion and the spins' part.", "An instability between the calculated wavevectors could be missed, as could a weak one to a uniform strain.", "The Debye temperature is that of a Debye spectrum with the same mean frequency, and can lie far from the usual one, which rests on the sound waves.", "Wavevectors q are in the reciprocal axes of the conventional cell.", "The values leave out spin–orbit coupling.", "The remaining notes are on the crystal's structure and ground state.", "In our tests on oxides, the gap in r²SCAN with a U missed measured ones by 0.5 eV on average, and was about as often too wide as too narrow.", "r²SCAN+U can choose the wrong magnetic order, or give one to a crystal that really has none."], "caution": "Some of these results are doubtful; see the notes after them.", "structure": {"cell": {"a": 4.524, "b": 5.446, "c": 5.067, "beta": 93.75}, "sites": [["Ni", "2e", 0, 0.1481, 0.25], ["Ta", "2f", 0.5, 0.6829, 0.25], ["O", "4g", 0.231, 0.1034, 0.909], ["O", "4g", 0.2692, 0.3862, 0.4137]], "relaxed_in": "r²SCAN+U (U = 2.4 eV on Ni)", "starting_structure": "a calculated one from the Open Quantum Materials Database"}, "values": {"has_imaginary_modes": false, "highest_frequency_cm-1": 810, "optical_frequencies_at_gamma_cm-1": [113, 132, 154, 160, 199, 218, 222, 243, 245, 272, 287, 297, 349, 349, 362, 373, 385, 400, 437, 444, 444, 458, 476, 490, 495, 551, 567, 610, 615, 632, 654, 773, 785], "frequencies_at_zone_boundary_cm-1": {"q = (0, 1/2, 0)": [66, 69, 111, 125, 141, 161, 186, 205, 221, 230, 249, 273, 280, 304, 311, 327, 327, 341, 364, 402, 404, 412, 420, 438, 450, 478, 515, 540, 546, 565, 621, 630, 635, 640, 787, 797], "q = (0, 0, 1/2)": [78, 78, 114, 114, 154, 154, 192, 192, 205, 205, 247, 247, 277, 277, 313, 313, 373, 373, 389, 389, 404, 404, 447, 447, 492, 492, 530, 530, 581, 581, 614, 614, 627, 627, 779, 779], "q = (1/2, 0, 1/2)": [81, 81, 131, 131, 176, 176, 187, 187, 227, 227, 251, 251, 276, 276, 305, 305, 358, 358, 378, 378, 419, 419, 439, 439, 455, 455, 512, 512, 561, 561, 607, 607, 675, 675, 793, 793], "q = (1/2, 1/2, 0)": [92, 103, 113, 122, 137, 176, 183, 220, 238, 238, 243, 246, 281, 298, 312, 326, 346, 351, 371, 382, 383, 406, 442, 467, 469, 495, 500, 527, 537, 545, 627, 641, 643, 712, 754, 785], "q = (0, 1/2, 1/2)": [94, 94, 132, 132, 177, 177, 203, 203, 208, 208, 251, 251, 288, 288, 316, 316, 345, 345, 394, 394, 427, 427, 446, 446, 458, 458, 508, 508, 551, 551, 616, 616, 643, 643, 793, 793], "q = (1/2, 0, 0)": [95, 97, 119, 121, 153, 188, 201, 205, 213, 221, 232, 235, 275, 275, 283, 309, 340, 343, 385, 387, 388, 409, 423, 469, 489, 490, 507, 508, 540, 573, 607, 639, 649, 706, 782, 785], "q = (1/2, 1/2, 1/2)": [98, 98, 122, 122, 138, 138, 198, 198, 240, 240, 266, 266, 302, 302, 309, 309, 350, 350, 385, 385, 406, 406, 455, 455, 480, 480, 503, 503, 547, 547, 617, 617, 675, 675, 776, 776]}, "dispersion_cm-1": {"(ζ, 0, 0)": {"ζ = 0": [0, 0, 0, 113, 132, 154, 160, 199, 218, 222, 243, 245, 272, 287, 297, 349, 349, 362, 373, 385, 400, 437, 444, 444, 458, 476, 490, 495, 551, 567, 610, 615, 632, 654, 773, 785], "ζ = 1/4*": [52, 67, 104, 121, 121, 179, 180, 209, 214, 223, 229, 247, 270, 284, 304, 317, 337, 361, 376, 383, 406, 408, 429, 474, 478, 480, 490, 507, 531, 581, 611, 627, 649, 660, 779, 789], "ζ = 1/2": [95, 97, 119, 121, 153, 188, 201, 205, 213, 221, 232, 235, 275, 275, 283, 309, 340, 343, 385, 387, 388, 409, 423, 469, 489, 490, 507, 508, 540, 573, 607, 639, 649, 706, 782, 785]}, "(0, ζ, 0)": {"ζ = 0": [0, 0, 0, 113, 132, 154, 160, 199, 218, 222, 243, 245, 272, 287, 297, 349, 349, 362, 373, 385, 400, 437, 444, 444, 458, 476, 490, 495, 551, 567, 610, 615, 632, 654, 773, 785], "ζ = 1/4*": [41, 45, 82, 120, 132, 151, 176, 210, 215, 234, 247, 269, 271, 290, 299, 336, 342, 351, 381, 390, 401, 403, 435, 450, 474, 480, 500, 503, 546, 562, 617, 624, 632, 648, 781, 792], "ζ = 1/2": [66, 69, 111, 125, 141, 161, 186, 205, 221, 230, 249, 273, 280, 304, 311, 327, 327, 341, 364, 402, 404, 412, 420, 438, 450, 478, 515, 540, 546, 565, 621, 630, 635, 640, 787, 797]}, "(0, 0, ζ)": {"ζ = 0": [0, 0, 0, 113, 132, 154, 160, 199, 218, 222, 243, 245, 272, 287, 297, 349, 349, 362, 373, 385, 400, 437, 444, 444, 458, 476, 490, 495, 551, 567, 610, 615, 632, 654, 773, 785], "ζ = 1/4*": [47, 57, 92, 119, 136, 156, 168, 196, 199, 228, 245, 250, 278, 283, 302, 326, 361, 373, 383, 384, 412, 413, 427, 474, 484, 484, 507, 511, 547, 577, 588, 627, 637, 642, 780, 781], "ζ = 1/2": [78, 78, 114, 114, 154, 154, 192, 192, 205, 205, 247, 247, 277, 277, 313, 313, 373, 373, 389, 389, 404, 404, 447, 447, 492, 492, 530, 530, 581, 581, 614, 614, 627, 627, 779, 779]}}, "density_of_states": {"bin_width_cm-1": 50, "percent_of_modes": [1, 5, 8, 7, 10, 9, 8, 9, 9, 8, 7, 3, 7, 3, 0, 5, 1]}, "mean_frequency_cm-1": 378, "mean_frequency_by_element_cm-1": {"Ni": 290, "Ta": 160, "O": 455}, "debye_temperature_of_the_mean_frequency_K": 726, "widest_gap_cm-1": 42, "branch_groups": [{"branches": 34, "range_cm-1": [0, 712], "kinetic_energy_percent": {"O": 65, "Ni": 18, "Ta": 18}}, {"branches": 2, "range_cm-1": [754, 810], "kinetic_energy_percent": {"O": 98}}], "zero_point_energy_meV_per_atom": 70.4, "vibrational_free_energy_meV_per_atom": {"50 K": 70, "100 K": 69, "200 K": 61, "298 K": 47, "600 K": -33, "1000 K": -195}, "vibrational_entropy_J_per_K_mol_atoms": {"50 K": 1.0, "100 K": 3.8, "200 K": 11.0, "298 K": 17.6, "600 K": 32.4, "1000 K": 44.5}, "isochoric_heat_capacity_J_per_K_mol_atoms": {"50 K": 2.2, "100 K": 6.7, "200 K": 14.4, "298 K": 18.6, "600 K": 23.0, "1000 K": 24.2}, "isochoric_specific_heat_at_298_K_J_per_g_K": 0.368, "mean_on_site_force_constant_N_per_m": {"Ni": 340, "Ta": 400, "O": 222}, "rms_displacement_along_one_axis_at_298_K_Å": null, "rms_displacement_along_one_axis_at_0_K_Å": null, "rms_displacement_by_axis_at_298_K_Å": null}, "ground_state": {"method": "r²SCAN+U", "program": "dft", "energy_above_hull_meV_per_atom": 100, "magnetic_order": "ferromagnetic"}, "notes_on_the_results": {"notes": ["With so small a gap the electrons are smeared by 0.15 eV, as a metal's are, which can put some of them across it.", "The band gap in r²SCAN+U is too small for Born charges, so the LO–TO splitting is left out near Γ, and the top of each band of modes may be too low. So may the highest frequency, and any gap between the bands may be too wide or not be real.", "No mode is imaginary at the wavevectors that were calculated. Between them the interpolation dips to 34i cm⁻¹ in a few modes, which is probably its own error. Calculated directly at q = (1/5, 0, −1/5), where it gave 31i, the lowest mode is 52 cm⁻¹.", "The zone's boundary is listed only where a wave doubles the cell. The softest mode there has 81% of its kinetic energy on Ta and 12% on Ni, and moves the atoms mostly along a. Ta moves furthest.", "The displacements are unsettled and may be far off, and the sums at 50 to 200 K are less sure than the rest, since they rest on the longest waves, which the interpolation makes too soft.", "The forces are those of its calculated ferromagnetic order at 0 K.", "The dispersion's lines are in the reciprocal axes of the conventional cell, and run from Γ up to the wave that doubles the primitive cell. A point with * is interpolated, which is least sure for the lowest branches, and can make a real mode imaginary. On a superlattice under 10 Å across, a low mode with * can be off by half or more, as one was in our test of HfVGe. Here the interpolation may well make the lowest modes too soft. Without the LO–TO splitting, its longitudinal modes may be too low at ζ = 0, and any interpolated point is less sure.", "The remaining notes are on the crystal's structure and ground state.", "Another structure of this formula, one built by analogy with a form of FeTaO₄, in space group I4_1md, lies 10 meV per atom below the crystal."]}, "run_times": {"this_property": ["r²SCAN+U single point, 96 runs (spin-polarised): from 21 s (12 atoms, 480 k-points) to 5.1 min (60 atoms, 100 k-points) on 16 vCPUs (AMD EPYC), summing to 2.5 h.", "phonopy, phonon spectrum and thermal properties from given force constants (12 atoms): 2 s on 4 vCPUs (Intel Xeon).", "phonopy, phonon density of states from given force constants (12 atoms): 1 s on 4 vCPUs (Intel Xeon).", "phonopy, phonon dispersion from given force constants (12 atoms): 2 s on 4 vCPUs (Intel Xeon).", "Together these used 41 vCPU-hours."]}}